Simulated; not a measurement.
{"formula": "Cs3ThPu2Se6", "space_group": "C2/m", "property": "Bader charges", "method": {"name": "r²SCAN+rVV10, with Bader's analysis of the density", "program": "our DFT code", "known_error": "In our tests on over 100 crystals, our DFT code's and VASP's mean charges of an element differed by 0.01 e in the median, and by about 0.3 e at most, in perchlorates, where our DFT code's match a calculation with all the electrons."}, "notes": ["A Bader charge is not an oxidation state: in a salt it's usually smaller, and in an alloy it also counts how the atoms share the space.", "Our own script averages the atoms' charges, and gives any maximum of the density on a bond between two like atoms of a non-metal or metalloid to those atoms.", "Electrons between the atoms, as in an electride, count as an atom's unless the density has a maximum there.", "The values leave out spin–orbit coupling.", "The remaining notes are on the crystal's structure and ground state.", "A partly filled 5f shell has several states in r²SCAN, and a calculation can end in one that is up to 0.1 eV per atom above the lowest, with another gap and another ranking of the magnetic orders. In our tests, r²SCAN's volumes for metals with moments on plutonium ran from 6% too small to 10% too large.", "The ground state's moments on plutonium are the spins alone, without the orbital moments that spin–orbit coupling brings. The real moments on plutonium, and their order, may be quite different, and in many such metals they vanish.", "r²SCAN+rVV10 can give a metal moments that are too large, or that the real one lacks, and can choose the wrong order."], "caution": "The crystal's structure or ground state is in some doubt; see the notes after the results.", "values": {"mean_charges_e": {"Cs": 0.77, "Th": 2.22, "Pu": 1.62, "Se": -1.29}, "mean_basin_volumes_Å3": {"Cs": 38.2, "Th": 22.6, "Pu": 23.1, "Se": 37.8}}, "structure": {"cell": {"a": 7.532, "b": 13.104, "c": 8.688, "beta": 106.89}, "sites": [["Cs", "2a", 0, 0, 0], ["Cs", "4g", 0, 0.331, 0], ["Th", "2d", 0, 0.5, 0.5], ["Pu", "4h", 0, 0.1665, 0.5], ["Se", "4i", 0.2356, 0, 0.6912], ["Se", "8j", 0.2268, 0.3365, 0.6905]], "relaxed_in": "r²SCAN+rVV10", "starting_structure": "a calculated one from the Alexandria database"}, "ground_state": {"method": "r²SCAN+rVV10", "program": "our DFT code", "energy_above_hull_meV_per_atom": 0, "magnetic_order": "ferromagnetic", "kind_of_order_is_decided_in_this_method": false}, "notes_on_the_results": {"notes": ["The remaining notes are on the crystal's structure and ground state.", "The magnetic order is undecided, since the states that were compared may fill their orbitals differently.", "The ground state's Fermi level lies about 0.1 eV above a gap of about 0.3 eV, with 1 electron between them for every 12 atoms. DFT can miss strong correlation in the 5f bands of plutonium, so the real states at the Fermi level may be quite different."]}, "run_times": {"this_property": ["Our DFT code, r²SCAN+rVV10 single point with Bader charges (12 atoms, 240 k-points, spin-polarised): 17 min on 16 vCPUs (Intel Xeon)."]}}